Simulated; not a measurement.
{"title": "HF breaking the Si–O back bond of (*O)₃Si(OH), with H₂O as the proton's relay, on amorphous SiO₂ with 1.4 free OH per nm², at site 1", "sort": "cleavage of a back bond", "process": "chemical etching, by neutral molecules or atoms in a vacuum, with no ions, light or solvent", "equation": "(*O)₃Si(OH) + HF(g) + H₂O(g) → (*O)₂SiF(OH) + *OH + H₂O(g)", "notation": "A star marks an atom that is bound to the rest of the solid, a dot a dangling bond, and (g) one molecule or atom in the gas.", "surface": "amorphous SiO₂ with 1.4 free OH per nm². The values are those of this slab's site 1 alone, and a glass's other sites can differ widely, even with the same formula.", "molecules": ["HF, hydrogen fluoride", "H₂O, water"], "series": [{"series": "A molecule breaks one of a surface atom's bonds (the proton's relay: H₂O; the surface: amorphous SiO₂ with 1.4 free OH per nm²; the site: 1; the bond: to *O (a back bond); the atom's end groups: (OH); the atom's bonds to the solid: 3)", "what_changes": "the etchant", "here": "HF"}, {"series": "A molecule breaks one of a surface atom's bonds (the etchant: HF; the surface: amorphous SiO₂ with 1.4 free OH per nm²; the site: 1; the bond: to *O (a back bond); the atom's end groups: (OH); the atom's bonds to the solid: 3)", "what_changes": "the proton's relay", "here": "H₂O"}, {"series": "A molecule breaks one of a surface atom's bonds (the etchant: HF; the proton's relay: H₂O; the surface: amorphous SiO₂ with 1.4 free OH per nm²; the site: 1; the bond: to *O (a back bond); the atom's bonds to the solid: 3)", "what_changes": "the atom's end groups", "here": "(OH)"}, {"series": "A molecule breaks one of a surface atom's bonds (the etchant: HF; the proton's relay: H₂O; the atom's end groups: (OH); the atom's bonds to the solid: 3; the kind of bond: one to the solid)", "what_changes": "the surface and its site, and where an atom has unlike bonds the one that breaks", "here": "amorphous SiO₂ with 1.4 free OH per nm²; site 1; (*O)₃Si(OH); bond to *O (a back bond)"}], "method": {"slab": "The slab was cut from a glass that the learned potential PET-MAD-S 1.6 quenched from the melt, and that r²SCAN+rVV10 relaxed to zero stress. Its lower part is held, and the cut bonds there are capped with H or OH. That potential chose which silanols to condense, and annealed the top, and r²SCAN+rVV10 then chose among several forms. For this record DFT relaxed all but the 34 held atoms of the slab's 95 (Si₂₉H₈O₅₈), in a periodic cell of 12.05 by 12.04 Å at 91° (1.45 nm²) that is 25 Å high. The cell's sides and the held atoms' places were set beforehand, with our DFT code, another plane-wave PAW code.", "dft": "Plane-wave PAW DFT in VASP 6.6.1, with a cutoff of 500 eV, the Γ point alone, Gaussian smearing of 0.01 eV and a dipole correction. Each gas is one molecule in a box, at the same cutoff. The PAW datasets are VASP's F_GW_new, H_GW, O_GW_new and Si, whose projectors are applied in real space on slabs. Structures were converged on r²SCAN+rVV10's own forces, to 0.03 eV/Å unless a doubt says otherwise, by our optimiser, in which a learned potential only chooses the next point. Each energy is then a single point from a fresh start, with its total moment held at a whole number. Where a closed shell on a slab had orbitals that polarise easily, or a narrow gap, a start with opposed moments was tried too, and a triplet if that won, if the gap was narrow or, in r²SCAN+rVV10, if one atom had filled and empty levels close together. A molecule with a small gap was tried at other total moments. Other methods began from r²SCAN+rVV10's moments, and on a slab kept an open shell's total. The lowest state is given, and that search can miss a lower one. The values in HSE06-D3(BJ), rev-vdW-DF2 and RPBE are such single points on r²SCAN+rVV10's structures, and not those methods' own minima or saddles. RPBE has no dispersion term, so can put a state that dispersion binds, as it does a large adsorbed molecule, far too high. Short launches in RPBE start each run, seed its spins, and print the charges of r²SCAN+rVV10's orbitals, which they then hold still. Their energies and forces, of which VASP can warn, aren't used. HSE06's exact exchange is on VASP's coarser grid (PRECFOCK = Fast), which by an estimate puts about 1% of such cases off by 0.02 to 0.05 eV, or over 10% of a small value.", "search": "Paths were searched with the potential PET-MAD (PET-MAD-S 1.6, learned from r²SCAN without spin), with D3(BJ) added. From 3 choices of reacting atoms it relaxed 179 poses with the bonds half made, tried to climb from 28 of them to saddles, and drove the bonds from 16 other starts, and found 41 paths, repeats included. 8 of the lowest paths were then tried in DFT. The record gives one that runs downhill from the gas if there is one, and otherwise the lowest, preferring those without side reactions. Each saddle has a negative curvature in DFT, and was followed down on both sides. A lower path, or another reaction altogether, may exist. Any barrier between the gas and the path's start wasn't searched for in DFT. Beside those counts, a second search from 40 new starts, with another learned potential, offered DFT two further paths. The path that is given came from it. The lowest product was also sought by a second search, from new starts. Adsorbed forms were then sought again, by 236 relaxations on PET-MAD, this time also keeping those in which a proton passes to a base. DFT relaxed none of the new forms. DFT also relaxed an adsorbed form that an earlier search had met on this surface, for this step or another. That gave the adsorbed complex.", "clusters": "A value “on a cluster” is the slab's in HSE06-D3(BJ), plus the named method's less HSE06-D3(BJ)'s on H19FO10Si5, which is cut from each structure around the reacting atoms, with H on its 15 cut bonds. A gas is its own cluster. Those runs are PySCF's, all-electron and scalar-relativistic (X2C), with density fitting and no counterpoise correction. The functionals are in x2c-TZVPPall with added diffuse functions, and the VV10 and rVV10 terms are evaluated on densities that were converged without them. Whatever the cluster leaves out, such as most of a molecule's binding by dispersion, stays the hybrid's. As a test of the cut, the change from r²SCAN+rVV10 to HSE06-D3(BJ) in the barrier differs by 0.00 eV between cluster and slab, or 1% of that value. In six steps of deposition, ωB97M-V's values on a cluster lay a mean 0.07 eV (6%) from its values on the whole slab in our DFT code, mostly binding more, and 0.19 eV (25%) for one adsorption.", "zero_point_terms": "They are harmonic, from the vibrations of 12 atoms at and around the reacting bonds, with all the others held. DFT's are from central differences of 0.03 Å, which soften the turning of an X–H, so that a free H₂'s or HF's reads up to about 200i cm⁻¹. "}, "known_errors": ["Where 17 saddles from the same search were set against experiments, mostly for small molecules on silicon and metals, r²SCAN+rVV10's energy from the gas was off by 0.38 eV on average (70% of their mean size), and too low in 16. Against seven measured activation energies of eliminations from silanes, halodisilanes and germanes in the gas, r²SCAN+rVV10 with zero-point terms was off by 0.18 eV on average (8%), and missed our mark on the changes between like reactions (0.28 eV off, or about 100% of their mean size). On those molecules ωB97M-V (7%) and CCSD(T) (5%) met our marks. The highest step of one atom's removal didn't predict the measured activation energies of eight whole etches of Si and SiO₂, and missed our mark. Three of those, all by halogens or their atoms, had a stage for which no path to a stable product was found, and the other five were off by 0.8 eV on average (about 80%). These checks, and any counts of repeated searches, are from calculations in our DFT code, another code. The quickest 26 of 28 steps that were searched afresh in both codes had the same sort of outcome, though in one a search found only a part of the path. Their r²SCAN+rVV10 barriers and other energies differed by a mean 0.018 eV (under 2%), and by at most 0.05 eV but for two reaction energies (0.13 and 0.28 eV), whose searches probably found different products. The other 2 weren't compared.", "In a random 44 steps with a whole barrier, a harder search from another seed moved that by a mean 0.04 eV (3%), and lowered no highest saddle by over 0.05 eV, but in two it found only a barrier 0.3 or 0.5 eV (5 or 48%) higher. Of eight with a partial or stray path, it lowered one by 1.05 eV (75% of those barriers' mean). Of 11 with no barrier, it gave a saddle in one. ", "Energies are electronic ones, extrapolated to no smearing, with no zero-point, thermal or entropy terms and no spin–orbit coupling. They hold for this slab and coverage, and the slab's size wasn't varied for this case.", "A lower adsorbed form may still lie nearby. "], "doubts": ["This is one patch of 1.5 nm² of one glass, whose sites differ from each other and from other patches'. It has strained small rings, and hollows about 5 Å deep. Its two silanols are a vicinal pair, with no hydrogen bond. One top Si is strongly flattened, and may be unusually reactive.", "Some of these results are doubtful; see the notes after them."], "reacting_bonds": {"mechanism_searched": "The reacting Si atom gains F, and the O atom from which it parts gains H. The proton goes by way of H₂O, which takes it and gives up one of its own.", "site_and_mechanism": "by a relay", "bonds_to_form": ["Si79–F96", "O98–H97", "O80–H99"], "bonds_to_break": ["F96–H97", "O98–H99", "Si79–O80"]}, "outcome": "One saddle was found on the path. The step's largest rise is from the path's end to the products apart.", "values": [{"quantity": "barrier", "definition": "The energy of the saddle less that of the adsorbed complex. The path itself starts 0.39 eV above the latter, and no barrier between those two was calculated.", "eV": {"r²SCAN+rVV10": 0.56, "HSE06-D3(BJ)": 0.72, "rev-vdW-DF2": 0.61, "RPBE": 1.08, "ωB97M-V on a cluster": 0.67}, "agreement": "The slab's 3 methods with dispersion span 0.16 eV, or 29% of r²SCAN+rVV10's value.", "zero_point_term_to_add_eV": {"r²SCAN+rVV10": -0.02}}, {"quantity": "saddle's energy from the gas", "definition": "The energy of the saddle less that of the reactants apart. It's negative where the saddle lies below the gas's level.", "eV": {"r²SCAN+rVV10": -0.78, "HSE06-D3(BJ)": -0.51, "rev-vdW-DF2": -0.63, "RPBE": 0.45, "ωB97M-V on a cluster": -0.52}, "agreement": "The slab's 3 methods with dispersion agree on the sign, and span 0.27 eV, or 35% of r²SCAN+rVV10's value. RPBE, without dispersion, has the opposite sign to r²SCAN+rVV10.", "zero_point_term_to_add_eV": {"r²SCAN+rVV10": 0.18}}, {"quantity": "reverse barrier", "definition": "The energy of the saddle less that of the path's end.", "eV": {"r²SCAN+rVV10": 2.01, "HSE06-D3(BJ)": 2.12, "rev-vdW-DF2": 1.77, "RPBE": 2.0, "ωB97M-V on a cluster": 2.09}, "agreement": "The slab's 3 methods with dispersion span 0.35 eV, or 17% of r²SCAN+rVV10's value.", "zero_point_term_to_add_eV": {"r²SCAN+rVV10": -0.06}}, {"quantity": "largest rise", "definition": "Each method's own largest rise from one state to a later one, between the reactants and the products, among the states that it calculated. In r²SCAN+rVV10 it's from the path's end to the products apart.", "eV": {"r²SCAN+rVV10": 0.7, "HSE06-D3(BJ)": 0.72, "rev-vdW-DF2": 0.66, "RPBE": 1.08, "ωB97M-V on a cluster": 0.67}, "agreement": "The slab's 3 methods with dispersion span 0.06 eV, or 9% of r²SCAN+rVV10's value.", "zero_point_term_to_add_eV": {"r²SCAN+rVV10": -0.12}}, {"quantity": "adsorption energy", "definition": "The energy of the adsorbed complex less that of the reactants apart. It's negative where the gas binds, before it reacts. Only places near the reacting sites were searched.", "eV": {"r²SCAN+rVV10": -1.34, "HSE06-D3(BJ)": -1.23, "rev-vdW-DF2": -1.24, "RPBE": -0.62, "ωB97M-V on a cluster": -1.19}, "agreement": "The slab's 3 methods with dispersion agree on the sign, and span 0.11 eV, or 8% of r²SCAN+rVV10's value. RPBE, without dispersion, has the same sign as r²SCAN+rVV10.", "zero_point_term_to_add_eV": {"r²SCAN+rVV10": 0.2}}, {"quantity": "reaction energy", "definition": "The energy of the products apart less that of the reactants apart. It's negative where the step releases energy. The surface after was relaxed from this path's end, and may not be in its lowest form.", "eV": {"r²SCAN+rVV10": -2.09, "HSE06-D3(BJ)": -2.0, "rev-vdW-DF2": -1.74, "RPBE": -1.26, "ωB97M-V on a cluster": -2.01}, "agreement": "The slab's 3 methods with dispersion agree on the sign, and span 0.35 eV, or 17% of r²SCAN+rVV10's value. RPBE, without dispersion, has the same sign as r²SCAN+rVV10.", "zero_point_term_to_add_eV": {"r²SCAN+rVV10": 0.12}}, {"quantity": "reaction energy before anything leaves", "definition": "The energy of the path's end less that of the reactants apart.", "eV": {"r²SCAN+rVV10": -2.79, "HSE06-D3(BJ)": -2.63, "rev-vdW-DF2": -2.4, "RPBE": -1.54, "ωB97M-V on a cluster": -2.61}, "agreement": "The slab's 3 methods with dispersion agree on the sign, and span 0.39 eV, or 14% of r²SCAN+rVV10's value. RPBE, without dispersion, has the same sign as r²SCAN+rVV10.", "zero_point_term_to_add_eV": {"r²SCAN+rVV10": 0.24}}, {"quantity": "desorption energy of what leaves", "definition": "The energy of the products apart less that of the path's end. It includes the surface's relaxation afterwards, and no barrier to it was searched for.", "eV": {"r²SCAN+rVV10": 0.7, "HSE06-D3(BJ)": 0.64, "rev-vdW-DF2": 0.66, "RPBE": 0.28, "ωB97M-V on a cluster": 0.6}, "agreement": "The slab's 3 methods with dispersion agree on the sign, and span 0.06 eV, or 9% of r²SCAN+rVV10's value. RPBE, without dispersion, has the same sign as r²SCAN+rVV10.", "zero_point_term_to_add_eV": {"r²SCAN+rVV10": -0.12}}], "rate_constants": {"about": "log₁₀ of rates in s⁻¹ over one saddle at one site, by harmonic transition-state theory. Each takes its method's energies, and r²SCAN+rVV10's quantum vibrations of the atoms that the zero-point terms cover, with those under 50 cm⁻¹ raised to that. The spread is that of the methods with dispersion. It isn't the whole error, since tunnelling, other paths, anharmonic motion and the other atoms' entropy are left out. None is given where a barrier is too low for the theory, or from a molecule that the method binds by under 3kT. They haven't been checked against measurements, and aren't rates of growth or etching.", "tables": [{"of": "From the adsorbed complex over the saddle. The molecule can desorb instead, so this doesn't rank gases by how readily they react. Another stretch of the step rises by more than this barrier, so the whole step can be slower. ", "rates": [{"celsius": 25, "log10_per_second": {"r²SCAN+rVV10": 2.8, "HSE06-D3(BJ)": 0.2, "rev-vdW-DF2": 2.0, "RPBE": -5.9, "ωB97M-V on a cluster": 0.9}, "spread_in_decades": 2.6}, {"celsius": 250, "log10_per_second": {"r²SCAN+rVV10": 6.7, "HSE06-D3(BJ)": 5.2, "rev-vdW-DF2": 6.2, "RPBE": 1.7, "ωB97M-V on a cluster": 5.6}, "spread_in_decades": 1.5}, {"celsius": 600, "log10_per_second": {"r²SCAN+rVV10": 8.7, "HSE06-D3(BJ)": 7.8, "rev-vdW-DF2": 8.4, "RPBE": 5.7, "ωB97M-V on a cluster": 8.0}, "spread_in_decades": 0.9}]}, {"of": "Backwards from the path's end over the saddle. The molecule can desorb instead, so this doesn't rank gases by how readily they react.", "rates": [{"celsius": 25, "log10_per_second": {"r²SCAN+rVV10": -20.6, "HSE06-D3(BJ)": -22.5, "rev-vdW-DF2": -16.6, "RPBE": -20.4, "ωB97M-V on a cluster": -22.0}, "spread_in_decades": 5.9}, {"celsius": 250, "log10_per_second": {"r²SCAN+rVV10": -6.5, "HSE06-D3(BJ)": -7.6, "rev-vdW-DF2": -4.2, "RPBE": -6.4, "ωB97M-V on a cluster": -7.3}, "spread_in_decades": 3.4}, {"celsius": 600, "log10_per_second": {"r²SCAN+rVV10": 1.0, "HSE06-D3(BJ)": 0.4, "rev-vdW-DF2": 2.4, "RPBE": null, "ωB97M-V on a cluster": 0.5}, "spread_in_decades": 2.0}]}]}, "notes": ["A separate search over sites and conformers found no product of this equation alone that lies more than 0.05 eV below this path's."], "states": {"about": "All of these are r²SCAN+rVV10's, unless a key names another method. An atom's number is its place in the cell, and a bonded neighbour is any atom within about 1.3 times the sum of the covalent radii, which at a saddle can be a mere contact. Energies count from the surface before the step, with any arriving gas far away. An imaginary wavenumber is from DFT's curvature along a direction that the optimiser's model gave, so its size is roughly a lower limit. Stiff vibrations are the harmonic ones above 1300 cm⁻¹, of the atoms around the reacting bonds alone. A slab's gap and edges are those of the whole thin slab at its k-points, surface states and underside included, so they aren't the material's own. Where a molecule has no bound empty level, its LUMO is a state of its box. The dipole is the whole cell's, and is positive where its positive end is on top. Bader's charges are from VASP's smooth valence density, in basins that critic2 found, and in tests lay up to 0.23 e from those of our DFT code (about 6% of Si's, and 10% of H's). ", "in_order": [{"state": "the surface before the step", "is": "a minimum", "lengths_Å": {"Si79–O80": 1.66}, "stiff_vibrations_per_cm": [3847], "bonded_neighbours_Å": {"Si79": "O94 1.62, O70 1.63, O68 1.65, O80 1.66", "O80": "Si79 1.66, Si75 1.66"}, "bader_charges_e": {"Si79": 3.23, "O80": -1.61}, "gap_eV": {"r²SCAN+rVV10": 5.79, "HSE06-D3(BJ)": 6.9}, "band_edges_from_the_vacuum_eV": {"r²SCAN+rVV10": {"highest_filled": -8.0, "lowest_empty": -2.21}, "HSE06-D3(BJ)": {"highest_filled": -8.95, "lowest_empty": -2.05}}, "dipole_e_Å": -0.42, "angles_deg": {"Si79–O80–Si75": 124}}, {"state": "the first arriving gas", "is": "a molecule of HF", "lengths_Å": {"F96–H97": 0.92}, "stiff_vibrations_per_cm": [4055], "bonded_neighbours_Å": {"F96": "H97 0.92", "H97": "F96 0.92"}, "bader_charges_e": {"F96": -0.77, "H97": 0.77}, "homo_lumo_gap_eV": {"r²SCAN+rVV10": 9.72, "HSE06-D3(BJ)": 10.73}}, {"state": "the second arriving gas", "is": "a molecule of H₂O", "lengths_Å": {"O98–H99": 0.96}, "stiff_vibrations_per_cm": [1629, 3778, 3882], "bonded_neighbours_Å": {"O98": "H99 0.96, H100 0.96", "H99": "O98 0.96"}, "bader_charges_e": {"O98": -1.25, "H99": 0.62}, "homo_lumo_gap_eV": {"r²SCAN+rVV10": 7.19, "HSE06-D3(BJ)": 7.95}}, {"state": "the adsorbed complex", "is": "a minimum off the path, the lowest that was found with the gas whole, which may lie at another site", "energy_eV": -1.34, "lengths_Å": {"O98–H97": 1.51, "F96–H97": 0.98, "O98–H99": 0.97, "F96–H95": 1.79, "H100–O91": 1.96}, "stiff_vibrations_per_cm": [1642, 2894, 3577, 3596, 3726], "bonded_neighbours_Å": {"O91": "H92 0.96, Si72 1.64", "H95": "O94 0.97", "F96": "H97 0.98", "H97": "F96 0.98", "O98": "H99 0.97, H100 0.97", "H99": "O98 0.97", "H100": "O98 0.97"}, "bader_charges_e": {"O91": -1.46, "H95": 0.7, "F96": -0.81, "H97": 0.76, "O98": -1.31, "H99": 0.67, "H100": 0.68, "sum over the atoms from the gas": -0.02}, "gap_eV": {"r²SCAN+rVV10": 5.78, "HSE06-D3(BJ)": 6.91}, "dipole_e_Å": -0.45}, {"state": "the path's start", "is": "a minimum", "energy_eV": -0.95, "lengths_Å": {"Si79–F96": 3.21, "O98–H97": 1.54, "O80–H99": 2.09, "F96–H97": 0.97, "O98–H99": 0.97, "Si79–O80": 1.68}, "other_bonds_since_the_reactants": "O50–Si71 formed"}, {"state": "the saddle", "is": "a saddle", "energy_eV": -0.78, "lengths_Å": {"Si79–F96": 2.1, "O98–H97": 1.28, "O80–H99": 2.44, "F96–H97": 1.07, "O98–H99": 0.97, "Si79–O80": 1.73}, "angles_deg": {"H97–F96–Si79": 110, "O80–Si79–F96": 80, "F96–H97–O98": 172, "H99–O98–H97": 102, "O98–H99–O80": 116, "Si79–O80–H99": 112}, "stiff_vibrations_per_cm": [1514, 1621, 1755, 3378, 3742, 3833], "bonded_neighbours_Å": {"Si79": "O94 1.65, O68 1.66, O70 1.67, O80 1.73, F96 2.10", "O80": "Si75 1.65, Si79 1.73", "F96": "H97 1.07, Si79 2.10", "H97": "F96 1.07", "O98": "H99 0.97, H100 0.99", "H99": "O98 0.97"}, "bader_charges_e": {"Si79": 3.23, "O80": -1.6, "F96": -0.81, "H97": 0.72, "O98": -1.29, "H99": 0.66}, "gap_eV": {"r²SCAN+rVV10": 5.64, "HSE06-D3(BJ)": 6.75}, "dipole_e_Å": -0.39, "other_bonds_since_the_reactants": "O50–Si71 formed"}, {"state": "the path's end", "is": "a minimum", "energy_eV": -2.79, "lengths_Å": {"Si79–F96": 1.6, "O98–H97": 0.97, "O80–H99": 1.0, "F96–H97": 2.28, "O98–H99": 1.69, "Si79–O80": 3.32}, "stiff_vibrations_per_cm": [1662, 3120, 3469, 3640, 3780], "bonded_neighbours_Å": {"Si79": "F96 1.60, O94 1.60, O70 1.61, O68 1.63", "O80": "H99 1.00, Si75 1.62", "F96": "Si79 1.60", "H97": "O98 0.97", "O98": "H97 0.97, H100 0.97", "H99": "O80 1.00"}, "bader_charges_e": {"Si79": 3.24, "O80": -1.49, "F96": -0.86, "H97": 0.65, "O98": -1.3, "H99": 0.69}, "gap_eV": {"r²SCAN+rVV10": 5.79, "HSE06-D3(BJ)": 6.91}, "dipole_e_Å": -0.59, "other_bonds_since_the_reactants": "O50–Si71 formed"}, {"state": "the surface after the step", "is": "a minimum", "lengths_Å": {"Si79–F96": 1.59, "O80–H99": 0.96, "Si79–O80": 3.32}, "stiff_vibrations_per_cm": [3635, 3833], "bonded_neighbours_Å": {"Si79": "F96 1.59, O70 1.61, O94 1.61, O68 1.63", "O80": "H99 0.96, Si75 1.63", "F96": "Si79 1.59", "H99": "O80 0.96"}, "bader_charges_e": {"Si79": 3.25, "O80": -1.45, "F96": -0.86, "H99": 0.66}, "gap_eV": {"r²SCAN+rVV10": 5.73, "HSE06-D3(BJ)": 6.85}, "band_edges_from_the_vacuum_eV": {"r²SCAN+rVV10": {"highest_filled": -7.47, "lowest_empty": -1.73}, "HSE06-D3(BJ)": {"highest_filled": -8.4, "lowest_empty": -1.55}}, "dipole_e_Å": -0.32, "other_bonds_since_the_reactants": "O50–Si71 formed"}, {"state": "the leaving gas", "is": "a molecule of H₂O", "lengths_Å": {"O98–H97": 0.96}, "stiff_vibrations_per_cm": [1635, 3778, 3881], "bonded_neighbours_Å": {"H97": "O98 0.96", "O98": "H100 0.96, H97 0.96"}, "bader_charges_e": {"H97": 0.61, "O98": -1.23}, "homo_lumo_gap_eV": {"r²SCAN+rVV10": 7.2, "HSE06-D3(BJ)": 7.95}}]}, "structures": {"about": "Positions in Å of the reacting groups and the atoms that hold them, with the vacuum along +z. The minima and saddles are r²SCAN+rVV10's. The slab is periodic in its plane, so two bonded atoms may be printed a cell apart.", "the path's start": "O68 11.67 6.10 13.27; O70 9.78 5.91 15.12; Si75 13.16 8.56 14.40; Si79 11.35 6.27 14.88; O80 12.04 7.74 15.34; O94 12.22 5.21 15.76; F96 9.12 8.47 14.19; H97 9.26 8.87 15.06; O98 9.90 9.57 16.27; H99 10.73 9.06 16.28; H100 10.11 10.36 15.76", "the saddle": "O68 11.63 6.21 13.22; O70 9.78 5.65 15.12; Si75 13.17 8.58 14.41; Si79 11.25 6.40 14.83; O80 12.10 7.79 15.38; O94 12.20 5.34 15.66; F96 9.91 7.91 14.25; H97 9.77 8.61 15.05; O98 9.73 9.53 15.94; H99 10.60 9.43 16.36; H100 9.79 10.32 15.35", "the path's end": "O68 11.54 5.94 13.14; O70 9.54 5.01 14.70; Si75 13.24 8.72 14.61; Si79 10.77 6.04 14.58; O80 12.60 8.38 16.06; O94 11.74 5.83 15.83; F96 10.13 7.50 14.58; H97 9.64 8.94 16.27; O98 10.26 9.65 16.42; H99 11.76 8.89 16.28; H100 10.13 10.23 15.65"}, "notes_on_the_results": {"doubts": ["By the surface after the step, O50–Si71 formed too. The equation doesn't show that, and the energies include it."]}, "run_times": ["search for the lowest product with the learned potential PET-MAD and D3(BJ), 2 runs (97 to 100 atoms): 426 to 469 s each on 16 vCPUs (AMD EPYC).", "search for the step's paths with the learned potential PET-MAD and D3(BJ) (100 atoms): 4,165 s on 16 vCPUs (AMD EPYC).", "starts for a second search with the learned potential PET-MAD and D3(BJ) (100 atoms): 405 s on 8 vCPUs (AMD EPYC).", "searches for saddles and their ends with a learned potential, and not DFT (100 atoms): 253 s on one shared H100.", "single points on a second search's paths with the learned potential PET-MAD and D3(BJ) (100 atoms): 220 s on 4 vCPUs (AMD EPYC).", "first guesses at the step's saddles with the learned potential PET-MAD and D3(BJ) (97 atoms): 394 s on 16 vCPUs (AMD EPYC).", "relaxations with a learned potential, and not DFT (97 atoms): 60 s on one shared H100.", "checks of the proposed structures with the learned potential PET-MAD and D3(BJ) (97 atoms): 28 s on 8 vCPUs (AMD EPYC).", "search for adsorbed complexes with the learned potential PET-MAD and D3(BJ), 2 runs (100 atoms): 520 to 628 s each on 16 vCPUs (Intel Xeon).", "single points of a molecule or a capped cluster in HSE06-D3(BJ), ωB97M-V, r²SCAN+rVV10, in a triple-zeta basis, in PySCF, 5 runs (30 to 35 atoms): 306 to 520 s each on 16 vCPUs (AMD EPYC, Intel Xeon).", "single points of a molecule or a capped cluster in HSE06-D3(BJ), ωB97M-V, r²SCAN+rVV10, in a triple-zeta basis, in PySCF, 3 runs (2 to 3 atoms): 9 to 12 s each on 8 vCPUs (AMD EPYC)."]}